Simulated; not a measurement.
{"formula": "Bi3AuS5", "space_group": "C2/m", "property": "refractive index and optical absorption", "method": {"name": "r²SCAN with spin–orbit coupling, by independent particles, without excitons, local fields or phonons", "program": "dft"}, "notes": ["Optical spectrum by independent particles, in the DFT code with r²SCAN and spin–orbit coupling, on the structure that r²SCAN+rVV10 relaxed, without excitons, local fields or phonons. Each transition is smeared by 0.1 eV, which limits how well an onset is placed.", "The remaining notes are on the crystal's structure and ground state.", "Without spin–orbit coupling, the gap in r²SCAN+rVV10 of a compound of Pb, Bi or Po can be far wider than the real one, as it is in PbTe and Bi₂Te₃.", "With spin–orbit coupling a gap in r²SCAN+rVV10 is usually too narrow, so it needn't be nearer the real one than the gap without."], "caution": "Some of these results are doubtful; see the notes after them.", "values": {"refractive_index_at_589_nm": null, "onset_of_direct_absorption_at_1_per_μm_eV": null}, "structure": {"cell": {"a": 13.878, "b": 4.046, "c": 16.172, "beta": 96.01}, "sites": [["Bi", "4i", 0.0475, 0, 0.2768], ["Bi", "4i", 0.2153, 0, 0.609], ["Bi", "4i", 0.2861, 0, 0.1059], ["Au", "2a", 0, 0, 0], ["Au", "2d", 0, 0.5, 0.5], ["S", "4i", 0.0641, 0, 0.8713], ["S", "4i", 0.1694, 0, 0.4323], ["S", "4i", 0.3252, 0, 0.758], ["S", "4i", 0.3374, 0, 0.9569], ["S", "4i", 0.4373, 0, 0.3597]], "relaxed_in": "r²SCAN+rVV10", "starting_structure": "a guess, made by putting other elements into another crystal's structure, and relaxing or resizing it with learned potentials"}, "ground_state": {"method": "r²SCAN+rVV10", "program": "dft", "energy_above_hull_meV_per_atom": 45, "magnetic_order": "none"}, "notes_on_the_results": {"notes": ["Since the spectrum couldn't be moved to HSE06's gap, none of the figures in these notes is given as a value.", "The coupling has inverted r²SCAN's bands, as their symmetry shows, so the gap has closed and opened again. A shift would move such a gap the wrong way. So the spectrum isn't moved to HSE06's gap. r²SCAN's least direct gap is 0.03 eV with the coupling and 0.13 without, and its band gap 0.03 and 0.13.", "Averaged over polarisations, absorption reaches 1 per μm (10⁴ cm⁻¹) at 0.07 eV, which is 0.04 eV above the band gap of 0.03 eV, and 10 per μm at 1.37 eV. At 589 nm (2.10 eV) it is 35 per μm.", "Some polarisation reaches 1 per μm at 0.05 eV, and at 0.21 eV all of them do, a spread of 0.15 eV. The first polarisation lies at 45° from a and the last at 35° from c, 86° apart.", "Up to 7 eV, the mean ε₂ has peaks of 11 at 0.2 eV and 18 at 2.4 eV.", "With the ions held, the mean permittivity is 43.37 in the static limit, for a long-wave index of 6.59 and a birefringence of 3.037. At 589 nm the mean refractive index is 4.44 (4.11 nearly perpendicular to the ab plane, 4.63 along b and 4.55 at 9° from a), with a birefringence of 0.513. That photon's energy lies above the direct gap, so the index there is the real part of a complex one, and can change fast with the wavelength. The mean index doesn't rise from 656 nm to 486, where it is 4.45 and 3.82, so it has no Abbe number.", "Sunlight (AM1.5G) offers 69.0 mA/cm² above the band gap of 0.03 eV, of which a film 500 nm thick on a mirror, with no reflection at its front, absorbs 65.8. With only the radiative loss of a perfect absorber with that gap, the film's efficiency would be 0.1%.", "Without the coupling, by the same functional and shift, absorption would reach 1 per μm at 0.36 eV, which is 0.23 eV above its band gap of 0.13 eV; at 589 nm the absorption would be 17 per μm and the index 4.73; the film's efficiency would be 0.2%.", "With the coupling the unshifted direct gap is under 0.15 eV. In this sum one k-point at so narrow a gap stands for its whole cell of the mesh, or is missed, so the absorption near the edge and the permittivity can be out several times over."], "on_the_method": {"known_error": "Our tests don't cover a spectrum that fails its checks."}}, "run_times": {"this_property": ["r²SCAN single point (18 atoms, 24 k-points): 18 s on 4 vCPUs (AMD EPYC).", "r²SCAN single point (18 atoms, 90 k-points): 15 s on 16 vCPUs (AMD EPYC).", "r²SCAN single point with band energies, 2 runs (18 atoms, 54 k-points): 13 s (bands at 18 k-points) and 24 s (bands at 111 k-points) on 16 vCPUs (AMD EPYC).", "HSE06 single point with band energies, 2 runs (18 atoms, 40 k-points): 47 s (bands at 4 k-points) and 53 s (bands at 5 k-points) on 32 vCPUs (AMD EPYC).", "r²SCAN+SOC single point with band energies (18 atoms, 48 k-points, with a search for the band edges over many further k-points): 57 s on 16 vCPUs (AMD EPYC).", "r²SCAN+SOC ground state and band symmetries (18 atoms, 72 k-points): 2.1 min on 16 vCPUs (AMD EPYC).", "r²SCAN+SOC single point with independent-particle optics (18 atoms, 54 k-points, 432-point k-mesh for the optics, 166 empty bands): 53 min on 16 vCPUs (AMD EPYC).", "r²SCAN single point with independent-particle optics, 2 runs (18 atoms, 83 empty bands): 2.7 min (54 k-points, 432-point k-mesh for the optics) and 7.2 min (80 k-points) on 16 vCPUs (AMD EPYC).", "Together these used 19 vCPU-hours."]}}